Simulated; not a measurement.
{"formula": "NaLi2AsO4", "space_group": "Pmn2_1", "property": "large polarons", "method": {"name": "r²SCAN, by Fröhlich's model and Feynman's solution of it, from the band masses, the Born charges and the vibrations at Γ", "program": "dft", "known_error": "In our tests on six simple semiconductors and halides, the electrons' coupling lay within 20% of the value that follows from measurements in five (listed by Devreese, arXiv:cond-mat/0004497) and was half of it in CuCl (whose measured phonon we took from memory), and holes, edges of d or f bands and compounds of Pb, Bi or Po weren't tested."}, "notes": ["Spin–orbit coupling is left out. Where an edge is made of the levels of As, other than s levels, it can change that carrier's mass severalfold, and the other values change with the mass.", "Masses are in electron masses, at the polar phonons' energy from each band edge, and α is the Fröhlich coupling. The model leaves out short-range forces, which can trap a carrier whatever its α.", "Here k is in the reciprocal vectors of the cell that is given.", "The remaining notes are on the crystal's structure and ground state.", "The gap in r²SCAN is typically 20 to 30% too narrow, by our tests."], "structure": {"cell": {"a": 6.999, "b": 5.174, "c": 5.025}, "sites": [["Na", "2a", 0, 0.2149, 0], ["Li", "4b", 0.2497, 0.3209, 0.4847], ["As", "2a", 0, 0.8105, 0.4751], ["O", "2a", 0, 0.1332, 0.5384], ["O", "2a", 0, 0.7691, 0.1399], ["O", "4b", 0.1977, 0.6722, 0.6044]], "relaxed_in": "r²SCAN", "starting_structure": "a calculated one from the Materials Project"}, "values": {"electron_frohlich_coupling": 2.27, "electron_polaron_binding_meV": 159, "electron_polaron_mass_m_e": 0.82, "hole_frohlich_coupling": 6.1, "hole_polaron_binding_meV": null, "hole_polaron_mass_m_e": null, "mean_longitudinal_polar_phonon_meV": 68}, "ground_state": {"method": "r²SCAN", "program": "dft", "energy_above_hull_meV_per_atom": 0, "magnetic_order": "none"}, "notes_on_the_results": {"notes": ["ε∞ is 2.59 and ε₀ is 5.84, and 1/ε∞ − 1/ε₀, as a mean over directions, is 0.214. The longitudinal polar modes that screen most lie between 26 and 111 meV. One mean stands for them only roughly.", "Electrons, at Γ: the conductivity mass is 0.53, and α uses ⟨√m⟩² = 0.53. Summed over the polar modes, α is 2.27, and with a mean phonon of 68 meV the length √(ħ/2mω) is 10.3 Å. The polaron is bound by 159 meV, and its mass is 0.82.", "Holes, at the zone-boundary point k = (0, 0.5, 0): the conductivity mass is 3.6, and α uses ⟨√m⟩² = 3.8. Summed over the polar modes, α is 6.10, and with a mean phonon of 68 meV the length √(ħ/2mω) is 3.8 Å. The polaron is bound by 466 meV, and its mass is 35. The polaron's binding and mass count as no value, since so strongly coupled a carrier may well trap itself and hop, which a large polaron's model doesn't describe. Another valley at a point near k = (0.38, 0.5, 0.38), 0.06 eV further from the gap, is left out."]}, "run_times": {"this_property": ["r²SCAN DFPT Γ-point phonons, permittivity and Born charges with their ground state (16 atoms, 72 k-points, further k-points of its own for the field's response): 30 s on 16 vCPUs (AMD EPYC).", "r²SCAN single point with band energies, 5 runs (16 atoms, 72 k-points): from 12 s (bands at 21 k-points) to 22 s (bands at 56 k-points) on 4 vCPUs (AMD EPYC), summing to 85 s.", "Together these used 14 vCPU-minutes."]}}